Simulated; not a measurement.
{"formula": "CdGa4As4S", "space_group": "R3m", "property": "point defect", "of": {"defect": "As vacancy", "site": ["As", "3a", 0, 0, 0.0521]}, "method": {"name": "r²SCAN supercell at one k-point, searched from several starting structures in PBEsol, corrected for its size, and set against HSE06's band edges", "program": "VASP 6.6.1, with our DFT code for the band edges and the permittivity, and pydefect 0.10.1 for the correction", "known_error": "Seven anion vacancies' levels were 0.6 eV from measured ones on average; formation energies were 0.5 eV off for Schottky and Frenkel pairs, nearly all in halides, and a like calculation of neutral oxygen vacancies was 0.8 eV off."}, "caution": "Some of these results are doubtful; see the notes after them.", "values": {"host_band_gap_eV": 1.24, "stable_charges": [3, 1, 0, -1], "further_charges_may_be_stable": true, "transition_levels": [{"charges": "+3/+1", "above_valence_band_eV": 0.04, "below_conduction_band_eV": 1.2}, {"charges": "+1/0", "above_valence_band_eV": 0.71, "below_conduction_band_eV": 0.52}, {"charges": "0/-1", "above_valence_band_eV": 0.77, "below_conduction_band_eV": 0.47}], "formation_energy_with_fermi_level_at_valence_band_top_eV": {"+3": 1.5, "+2": 1.82, "+1": 1.58, "0": 2.3, "-1": 3.06, "-2": 4.46, "-3": 6.52}, "formation_energy_with_fermi_level_in_mid_gap_eV": 2.2, "growth_for_these_energies": {"favours_the_defect": "most", "chemical_potentials_from_elements_at_0_K_eV": {"As": -0.91}, "in_equilibrium_with": ["the phases into which the crystal would decompose, in its place", "elemental Ga", "solid CdS from the Materials Project"]}, "opposite_growth": {"chemical_potentials_from_elements_at_0_K_eV": {"As": 0.0}, "in_equilibrium_with": ["the phases into which the crystal would decompose, in its place", "elemental As"], "adds_to_formation_energy_eV": 0.91}, "unpaired_electrons": {"+3": 0, "+1": 0, "0": 1, "-1": 0}, "capture_of_a_carrier": {"charge_before": 0, "captures": "hole", "zero_phonon_line_eV": 0.72, "relaxation_energy_eV": 0.63, "mean_phonon_energy_meV": null, "huang_rhys_factor": null, "classical_barrier_to_nonradiative_capture_eV": null, "emission_peak_if_radiative_eV": null, "emission_width_at_300_K_eV": null}}, "structure": {"cell": {"a": 4.02, "c": 49.762}, "sites": [["Cd", "3a", 0, 0, 0], ["Ga", "3a", 0, 0, 0.1997], ["Ga", "3a", 0, 0, 0.4016], ["Ga", "3a", 0, 0, 0.5984], ["Ga", "3a", 0, 0, 0.8006], ["As", "3a", 0, 0, 0.0521], ["As", "3a", 0, 0, 0.2492], ["As", "3a", 0, 0, 0.4512], ["As", "3a", 0, 0, 0.8502], ["S", "3a", 0, 0, 0.6447]], "relaxed_in": "r²SCAN", "starting_structure": "a calculated one from the Materials Project"}, "ground_state": {"method": "r²SCAN", "program": "our DFT code", "energy_above_hull_meV_per_atom": 7, "magnetic_order": "none"}, "notes_on_the_results": {"notes": ["Charges from +3 to −3 were calculated, in a supercell of 70 atoms whose images lie 10.6 Å apart. There, at one mean-value k-point, away from Γ, VASP relaxed 23 defect structures with PBEsol, and then, with r²SCAN, the best at each charge that the defect held. A relaxation stops, often at its first step in the second functional, once it is predicted to gain under 4 meV more in the first or 8 meV in the second, and that gain is counted. One that runs out of steps may have up to 50 meV left. The size correction (after Kumagai and Oba) uses a static permittivity of 12.7 to 13.0 by axis. Of three sites it is on the one that is lowest at a charge of +3, by 0.65 and 0.81 eV in PBEsol. Its other charges were started only there, and on another site its levels may differ. Of the four sites that As has, only three were calculated.", "Aligned by the mean electrostatic potential, HSE06's valence-band top lies 0.17 eV below r²SCAN's, and its conduction-band bottom 0.22 eV above r²SCAN's, whose gap is 0.85 eV with the supercell's settings. Unless it is said below, a deep level stays put while those edges move, so its depth changes by that edge's shift.", "The level (+3/+1) takes more than one electron at once (negative U), and there the charge +2 lies 0.28 eV higher.", "At a charge of +3, its 3 nearest Ga (at first 2.46 Å away) move about 0.55 Å outwards, and its nearest Cd (at first 2.59 Å away) moves about 0.8 Å outwards. At a charge of +1, its 3 nearest Ga (at first 2.46 Å away) move by up to 0.5 Å outwards and 0.3 Å inwards, and its nearest Cd (at first 2.59 Å away) moves about 0.8 Å inwards. At a charge of 0, with one unpaired electron and 52% of the atoms' spin on two Ga and one Cd, one Cd atom nearby moves 2.4 Å, into the empty site, and then has 3 Ga at 2.68 to 2.82 Å. At a charge of −1, one Cd atom nearby moves 2.4 Å, into the empty site, and then has 3 Ga at 2.52 to 2.73 Å.", "These energies put the crystal 7 meV per atom above its competing phases of other formulas, which is within the functional's error, so it is taken as level with them, which narrows the chemical potentials' range or fixes them.", "At a charge of 0 the defect can capture a hole from the valence-band top, which frees 0.72 eV. The atoms then rearrange, by 17.8 amu^½ Å in mass-weighted distance, and give 0.63 eV to phonons, so the emission peaks at 0.08 eV. Of that relaxation, 0.05 eV is the correction for the cell's size, mostly for the ions' polarisation beyond it. The motion and its forces are only those within the cell. An atom moves by 1.5 Å or more, so that distance is too long if a like site lies nearer. By the forces that set off that motion, the phonons' mean energy is 13 meV, and so the Huang–Rhys factor is 47. That makes the band 0.22 eV wide at half its height in the cold, and 0.43 eV at 300 K. The two states' parabolas cross 0.00 eV up, which is the classical barrier to capture without light. Any error in HSE06's gap passes into these energies. One pair of parabolas doesn't describe so long a move, so the phonons' energy, the Huang–Rhys factor and the barrier can't be trusted. By these energies so much of what the capture frees goes to phonons that it would hardly give light, so its peak and width are only for information. In our tests in GaN, this method's emission peaks were 0.15 to 0.9 eV too low.", "That near the valence-band top, and at so high a charge, (+3/+1) may not lie in the gap at all, given the error of the correction for the cell's size.", "With the Fermi level at the valence-band top, S on As's site and a distant vacancy of S together cost 0.7 eV less, so there this vacancy may turn into such a pair.", "The level (+3/+1) lies inside r²SCAN's own valence band, and would leave the gap if it moved with that edge to HSE06's. The charge 0 is stable by only 0.03 eV, which is within this method's error, so it may not be stable at all. At a charge of 0 and −1 it has in effect become Cd on As's site beside a vacancy of Cd. No barrier to that change was calculated, so a plain vacancy may persist, with other levels. Only the nearest neighbours are listed, so longer bonds may be left out.", "The remaining notes are on the crystal's structure and ground state.", "At its size, the gap in r²SCAN is typically 20 to 40% too narrow, by our tests, and can be under half the real one."]}, "run_times": {"this_property": ["Our DFT code, r²SCAN single point (10 atoms, 49 k-points): 11 s on 4 vCPUs (AMD EPYC).", "Our DFT code, HSE06 single point (10 atoms, 100 k-points): 47 min on 16 vCPUs (AMD EPYC).", "Our DFT code, r²SCAN single point with band energies (10 atoms, 100 k-points, bands at 4 k-points): 13 s on 4 vCPUs (AMD EPYC).", "Our DFT code, r²SCAN DFPT Γ-point phonons, permittivity and Born charges with their ground state (10 atoms, 121 k-points, 484-point k-mesh for the density and further k-points of its own for the field's response): 3.7 min on 16 vCPUs (AMD EPYC).", "pydefect, finite-size charge corrections, 28 runs: 2 to 3 s each on 4 vCPUs, summing to 63 s.", "Its runs, timed or not, include those on the perfect crystal, and any on an element, but not those behind its hull of competing phases."]}}